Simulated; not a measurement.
{"formula": "Li4CrO5", "space_group": "C2/c", "property": "refractive index and optical absorption", "method": {"name": "r²SCAN by independent particles, moved to HSE06's gap, without excitons, local fields, phonons or spin–orbit coupling", "program": "dft", "known_error": "In our tests on 54 crystals with direct gaps over 1.2 eV, it missed the refractive index measured below the gap by 3% on average, while Abbe numbers were about a quarter too high, and absorption near the edge was often only half the measured."}, "notes": ["The chromate ion also absorbs light below this gap, by an excitation within the ion, so the gap is no edge of absorption. The onsets and the Abbe number are then too high, and the index too low.", "The onsets share the error of HSE06's gap. We have no test on chromates, and in our tests on 35 oxides of other early transition metals with wide gaps, HSE06 lay 1.0 eV above the measured edge of absorption on average.", "Coordinates of k are in the reciprocal axes of the conventional cell.", "The remaining notes are on the crystal's structure and ground state.", "The gap in r²SCAN is typically 20 to 30% too narrow, by our tests."], "caution": "The crystal's structure or ground state is in some doubt; see the notes after the results.", "values": {"refractive_index_at_long_wavelengths": 2.21, "electronic_permittivity": 4.91, "refractive_index_at_589_nm": 2.46, "refractive_index_at_589_nm_by_polarisation": {"along b": 2.31, "at 29° from c": 2.31, "at 21° from a": 2.72}, "birefringence_at_long_wavelengths": 0.296, "birefringence_at_589_nm": 0.411, "abbe_number": null, "onset_of_direct_absorption_at_1_per_μm_eV": 2.67, "onset_above_band_gap_eV": 0.1, "onset_of_direct_absorption_at_10_per_μm_eV": 2.79, "direct_absorption_at_589_nm_per_μm": 0, "efficiency_of_an_ideal_solar_cell_0.5_μm_thick_by_direct_absorption_percent": 9.1}, "structure": {"cell": {"a": 8.582, "b": 5.732, "c": 7.72, "beta": 98.07}, "sites": [["Li", "8f", 0.1082, 0.1711, 0.4452], ["Li", "8f", 0.1988, 0.3364, 0.1485], ["Cr", "4e", 0, 0.6704, 0.25], ["O", "4e", 0, 0.371, 0.25], ["O", "8f", 0.0884, 0.18, 0.9285], ["O", "8f", 0.1837, 0.3306, 0.6593]], "relaxed_in": "r²SCAN", "starting_structure": "a calculated one from the Materials Project"}, "ground_state": {"method": "r²SCAN", "program": "dft", "energy_above_hull_meV_per_atom": 22, "magnetic_order": "none"}, "notes_on_the_results": {"notes": ["Every transition is moved up by 1.13 eV, which makes the least direct gap 2.63 eV, as in HSE06. The band gap in HSE06 is 2.56 eV, and without phonons nothing is absorbed between the two.", "The transition across r²SCAN's least direct gap, at a point near k = (0.29, 0, 0.01), is forbidden or nearly so: its Kane energy 2|p|²/m is under 0.01 eV. No transition at that point up to 3.0 eV higher has a mean Kane energy of 1 eV.", "Some polarisation reaches 1 per μm at 2.64 eV, and at 2.74 eV all of them do, a spread of 0.09 eV. The first polarisation lies at 24° from c and the last at 15° from a, 89° apart.", "Up to 10 eV, the mean ε₂, smoothed by 0.1 eV, has 5 peaks, of which the lowest in energy and the most prominent are 7.7 at 3.5 eV, 3.7 at 5.4 eV, 6.1 at 6.8 eV and 3.2 at 8.6 eV.", "The mean index rises by 0.3394 from 656 to 486 nm, for an Abbe number of 4.3, which doesn't count, since the crystal absorbs at or near those wavelengths.", "Sunlight (AM1.5G) offers 5.5 mA/cm² above the band gap of 2.56 eV, of which a film 500 nm thick on a mirror, with no reflection at its front, absorbs 4.4 by direct transitions. With only the radiative loss of a perfect absorber with that gap, a film's efficiency would be 9.1%.", "The remaining notes are on the crystal's structure and ground state.", "Learned potentials relaxed some other structures of this formula and put them higher, and DFT didn't calculate them, so one may still be lower."]}, "run_times": {"this_property": ["HSE06 single point with band energies (20 atoms, 108 k-points, bands at 6 k-points): 32 s on 16 vCPUs (AMD EPYC).", "r²SCAN single point with independent-particle optics (20 atoms, 96 k-points, 48-point k-mesh for the optics, 114 bands, k·p interpolation between the k-points): 44 s on 4 vCPUs (Intel Xeon).", "r²SCAN single point with independent-particle optics (20 atoms, 96 k-points, 1 k-point for the optics, 35 empty bands): 16 s on 4 vCPUs (Intel Xeon).", "Together these used 13 vCPU-minutes."]}}